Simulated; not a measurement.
{"formula": "Rh2(SO4)3", "space_group": "R-3", "property": "band gap under pressure", "method": {"name": "r²SCAN, from cells of slightly less and more volume with the shape and atoms relaxed, at 0 K", "program": "dft", "known_error": "In our tests of r²SCAN on nine mostly stiff crystals without moments, the gap's dE/d ln V was on average 1.0 eV from the measured one and its dE/dP 7 meV per GPa, though a soft crystal's error per GPa can be many times that."}, "notes": ["The remaining notes are on the crystal's structure and ground state.", "In our tests on compounds of Rh, Ir, Pd, Pt or Au with oxygen or a halogen, the gap in r²SCAN was typically 30 to 50% narrower than HSE06's, which may itself be too wide."], "structure": {"cell": {"a": 8.128, "c": 22.187}, "sites": [["Rh", "6c", 0, 0, 0.1432], ["Rh", "6c", 0, 0, 0.346], ["S", "18f", 0.0021, 0.2933, 0.7495], ["O", "18f", 0.0021, 0.7873, 0.1909], ["O", "18f", 0.0529, 0.2163, 0.0869], ["O", "18f", 0.0976, 0.2357, 0.3999], ["O", "18f", 0.0963, 0.5279, 0.3701]], "relaxed_in": "r²SCAN", "starting_structure": "a calculated one from the Materials Cloud three-dimensional crystals database, as copied in the data set Massive Atomic Diversity"}, "values": {"gap_slope_with_pressure_meV_per_GPa": 32.8, "gap_slope_with_log_volume_eV": -2.44, "least_direct_gap_slope_with_log_volume_eV": -2.5, "hydrostatic_bulk_modulus_GPa": 74.3}, "ground_state": {"method": "r²SCAN", "program": "dft", "energy_above_hull_meV_per_atom": 0, "band_gap_eV": 1.98, "magnetic_order": "none"}, "notes_on_the_results": {"notes": ["With 2% less and more volume (steps of 0.02 in ln V), and the shape and atoms relaxed, the pressure changes by +1.55 and −1.43 GPa, which is a bulk modulus of 74.3 GPa. Each 1% of volume changes a by 0.36% and c by 0.28%.", "The r²SCAN gap changes by +46 meV when squeezed and by −52 meV when stretched, so dE/d ln V is −2.44 eV and dE/dP is 32.8 meV per GPa.", "The least direct gap changes by +47 meV when squeezed and by −53 meV when stretched, so its dE/d ln V is −2.50 eV and its dE/dP is 33.6 meV per GPa."]}, "run_times": {"this_property": ["r²SCAN relaxation in a fixed cell, 5 runs (34 atoms, 98 k-points): from 13 s (2 steps) to 22 s (5 steps) on 16 vCPUs (AMD EPYC), summing to 82 s.", "r²SCAN single point with band energies, 3 runs (34 atoms, 25 k-points, bands at 17 k-points): 6 to 10 s each on 16 vCPUs (AMD EPYC), summing to 24 s.", "Together these used 28 vCPU-minutes."]}}